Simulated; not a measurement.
{"step": "CHCHCCHCCH* → CHCCHCCH* + CH*", "face": "Ir(100)", "about": "Part of a network of reactions for the thermal atomic layer deposition of Ir on itself. The slab was cut from the crystal at rev-vdW-DF2's lattice (a = 3.859 Å), and is 7.7 Å thick, with its lowest 60% of atoms held. In rev-vdW-DF2 its surface energy is 22% above that of the lowest face that was tried, (111). In rev-vdW-DF2's tests of this slab with Cl, CO and an adatom, a finer k-mesh than the energies' moved an energy of adsorption by up to 0.009 eV (0.5%), a wider cell (where the site was the same) by 0.02 eV (0.9%), and more held layers by 0.06 eV (3.3%), where the percentages are of those energies' mean size. This face is as it was cut. A real clean Ir(100) takes on a denser, nearly hexagonal top layer, which many adsorbates undo, and which wasn't calculated.", "method": "Plane-wave PAW DFT in our DFT code. rev-vdW-DF2 made the structures and vibrations, from starts that learned potentials proposed, and r²SCAN+rVV10, optB88-vdW and RPBE are single points on those structures. optB88-vdW is close kin to rev-vdW-DF2, so their agreement shows little, and RPBE has no dispersion, so it binds large fragments too weakly. A star marks what is adsorbed. Each fragment is alone in its cell on a clean face, where a film that grows is crowded and rough. Energies are electronic, with no zero-point energy unless they say so. The slab is Ir80, with its lowest 48 atoms held, in a cell of 1.19 nm² by 25 Å, with a dipole correction. Its k-mesh is 2×2 shifted for structures and 3×3 shifted for energies, which are extrapolated from a Gaussian smearing of 0.2 eV. Each energy had a search for lower electronic states. rev-vdW-DF2's also tested for a magnet, and the other methods have spin only where it found one. Wavenumbers are with the slab held still, so by the reduced mass the stretch of a bond to one of its atoms is too low, by up to about half where that atom is much the lighter. Reactants and products are each at their lowest found, and apart, from runs that aren't among those timed here. Atoms count as bonded within 1.22 times the sum of their covalent radii plus 0.1 Å, and hollows of different stacking aren't told apart.", "search": "The learned potential PET-MAD began 18 scans and 40 guesses with the bonds half made, and refined the lowest, which it also tried at 24 other places. Another learned potential climbed from 32 copies of the lowest tops. DFT tried 2 of the lowest paths, and a lower one may exist. Moves between sites and conformers are taken to be faster than the step. One calculator jumped between all these structures, which is the likely cause of any warning on its trajectory's energy.", "known_errors": ["Against 15 barriers of small molecules on Ru, Rh, Ir and NiAl, derived from measurements (three are those of functionals that match molecular beams, one of them RPBE), the mean absolute error was 0.41 eV (46% of the mean size) in rev-vdW-DF2, 0.50 (55%) in r²SCAN+rVV10, 0.35 (39%) in optB88-vdW and 0.16 (18%) in RPBE. On average rev-vdW-DF2 put the 7 from the gas 0.56 eV (77%) too low, the 5 splittings on the surface 0.29 eV (31%) too low and the 3 recombinations 0.28 eV (22%) too high. In rev-vdW-DF2, 29 differences between them of over 0.2 eV (0.87 on average) were 58% off, and 86% had the right sign. So rev-vdW-DF2 missed our pass mark (0.2 eV and 25%, with differences under 50% off and 85% right in sign). RPBE met it. Trends between faces are barely tested. No measured case had a halogen, a precursor or a large ligand, or was on Mo or a silicide.", "A random 162 steps were searched again on PET-MAD alone, about three times as hard and from another seed. In rev-vdW-DF2 its top was over 0.1 eV lower (about 14% of a typical barrier) in 24, and that much higher in 11. Only 10 of the lower ones were converged saddles that lead to the products, and those were at most 0.5 eV lower.", "As a test of the program alone, VASP made r²SCAN+rVV10 single points on the same structures for 1099 steps of smaller fragments without spin. Its barriers differed from our DFT code's by a mean 0.004 eV (0.6% of their mean size), and by at most 0.03."], "outcome": "The top is a saddle that was converged on DFT's forces, with a negative curvature along its mode. DFT relaxations from its two sides gave the structures before and after it. Those could stop at 0.05 eV/Å, so either may be a shelf and no true minimum.", "top_above_the_reactants_eV": {"rev-vdW-DF2": 1.1, "r²SCAN+rVV10": 1.04, "optB88-vdW": 1.11, "RPBE": 1.08, "range": "0.07 eV, 6% of their mean size (0.07 eV without RPBE)"}, "reaction_energy_eV": {"rev-vdW-DF2": -0.13, "r²SCAN+rVV10": -0.26, "optB88-vdW": -0.06, "RPBE": -0.18, "range": "0.20 eV, 127% of their mean size (0.20 eV without RPBE)", "signs": "agree"}, "rates": {"about": "By transition-state theory, at kT/h over the highest in free energy of the top and the two sides, with no tunnelling, diffusion or count of equivalent paths. Where two fragments meet, a constant is per site, and is to be multiplied by both coverages. The adsorbate's atoms vibrate harmonically on a rigid slab, with imaginary modes and those under 50 cm⁻¹ raised to that, which understates the entropy of what is loosely bound.", "°C": [200, 300, 400], "forward": {"rev-vdW-DF2_zero_point_change_to_the_top_eV": -0.06, "rev-vdW-DF2_prefactor_over_the_top_at_300_°C_per_s": "7.3e+12", "log10_rate_constant_per_s": {"rev-vdW-DF2": [1.7, 3.7, 5.1], "r²SCAN+rVV10": [2.3, 4.2, 5.5], "optB88-vdW": [1.5, 3.6, 5.0], "RPBE": [1.9, 3.9, 5.3], "range": [0.8, 0.6, 0.5], "range_without_RPBE": [0.8, 0.6, 0.5]}}, "backward": {"rev-vdW-DF2_zero_point_change_to_the_top_eV": 0.0, "rev-vdW-DF2_prefactor_over_the_top_at_300_°C_per_s": "5.4e+12", "log10_rate_constant_per_s": {"rev-vdW-DF2": [-0.4, 1.9, 3.6], "r²SCAN+rVV10": [-1.2, 1.3, 3.0], "optB88-vdW": [0.2, 2.4, 3.9], "RPBE": [-0.7, 1.7, 3.3], "range": [1.4, 1.1, 0.9], "range_without_RPBE": [1.4, 1.1, 0.9]}}}, "in_rev-vdW-DF2": {"apart": {"CHCHCCHCCH*": "C to 2 Ir (×4); C to 1 Ir (×2)", "CH*": "C to 4 Ir", "CHCCHCCH*": "C to 2 Ir (×4); C to 1 Ir"}, "along_the_path": {"before": {"eV_against_the_top_on_the_structures_mesh": -0.94, "parting_C7–C9_Å": 1.44, "bonded": "C to 2 Ir (×4); C to 1 Ir (×2)"}, "top": {"eV_against_the_top_on_the_structures_mesh": 0.0, "parting_C7–C9_Å": 2.05, "bonded": "C to 2 Ir (×5); C to 1 Ir"}, "after": {"eV_against_the_top_on_the_structures_mesh": -1.13, "parting_C7–C9_Å": 3.14, "bonded": "C to 2 Ir (×4); C to 1 Ir; C to 4 Ir"}}, "at_the_top": {"bonds_to_the_slab_Å": {"C1–Ir(s)": [2.08, 2.16], "C3–Ir(s)": [2.05, 2.14], "C4–Ir(s)": [2.18], "C6–Ir(s)": [2.03, 2.13], "C7–Ir(s)": [2.14, 2.19], "C9–Ir(s)": [1.93, 1.97]}, "own_bonds_Å": {"C1–C3": 1.47, "C3–C4": 1.46, "C4–C6": 1.43, "C6–C7": 1.43}, "bader_charge_e": -0.91, "bader_charges_e": {"C1": -0.24, "C3": -0.21, "C4": -0.03, "C6": -0.24, "C7": -0.2, "C9": -0.3}, "work_function_eV": {"clean": 5.81, "with_it": 4.91}, "d_band_centre_of_the_bonded_atoms_when_clean_eV": -2.02, "largest_move_of_a_slab_atom_Å": 0.22, "wavenumbers_cm-1": "350i 251 269 310 345 413 456 465 500 518 539 577 631 647 701 730 832 866 897 951 1008 1060 1066 1161 1256 1386 2976 3013 3015 3044", "structure_Å": "C1 0.00 0.00 1.54; H2 0.52 0.00 2.51; C3 -1.47 0.06 1.49; C4 -2.25 1.09 2.17; H5 -1.76 1.67 2.96; C6 -3.43 1.64 1.57; C7 -4.38 2.69 1.73; H8 -4.98 2.79 2.64; C9 -3.29 4.41 1.47; H10 -3.24 4.74 2.51; Ir(s) 0.73 1.40 0.07; Ir(s) 0.72 -1.28 0.07; Ir(s) -1.91 1.60 0.08; Ir(s) -2.02 -1.31 0.07; Ir(s) -4.83 1.34 0.14; Ir(s) -4.79 4.21 0.21; Ir(s) -1.94 4.24 0.09"}}, "run_times": ["a search for a fragment's poses with the learned potential PET-MAD (90 atoms): 1,258 s on 16 vCPUs (Intel Xeon).", "a search for a step's saddles with the learned potential PET-MAD (90 atoms): 1,172 s on 16 vCPUs (Intel Xeon).", "rev-vdW-DF2 search for a saddle and its ends in our DFT code, with the learned potential PET-MAD choosing the steps (90 atoms): 645 s on 16 vCPUs (AMD EPYC).", "rev-vdW-DF2 relaxation of a slab in our DFT code (80 atoms): 58 s on 16 vCPUs (Intel Xeon).", "rev-vdW-DF2 single point on a slab in our DFT code, with a search for lower electronic states, 3 runs (80 to 90 atoms): 29 to 1,312 s each on 16 vCPUs (AMD EPYC, Intel Xeon).", "r²SCAN+rVV10 single point on a slab in our DFT code, with a search for lower electronic states, 2 runs (80 to 90 atoms): 193 to 209 s each on 16 vCPUs (AMD EPYC).", "optB88-vdW single point on a slab in our DFT code, with a search for lower electronic states, 2 runs (80 to 90 atoms): 49 to 183 s each on 16 vCPUs (AMD EPYC, Intel Xeon).", "RPBE single point on a slab in our DFT code, with a search for lower electronic states, 2 runs (80 to 90 atoms): 56 to 194 s each on 16 vCPUs (AMD EPYC, Intel Xeon).", "searches for saddles and their ends with a learned potential, and not DFT (90 atoms): 22 s on one shared H100.", "rev-vdW-DF2 force constants of an adsorbate by finite differences in our DFT code, 2 runs (90 atoms): 685 to 1,239 s each on 16 vCPUs (AMD EPYC, Intel Xeon)."]}